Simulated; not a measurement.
{"formula": "AlN", "space_group": "P6_3mc", "property": "point defect", "of": {"defect": "Ru on Al's site"}, "method": {"name": "r²SCAN supercell at one k-point, searched from several starting structures in PBEsol, corrected for its size, and set against HSE06's band edges, with the energies of the states that are stable or nearly so from a larger supercell of 156 atoms", "program": "VASP 6.6.1, with our DFT code for the band edges and the permittivity, and pydefect 0.10.1 for the correction", "known_error": "Twenty-nine levels of Ti to Cu, nearly all in tetrahedral semiconductors, were 0.2 eV from measured ones on average, but both in gaps of over 3.5 eV were 0.8 too high; formation energies were 0.5 eV off for Schottky and Frenkel pairs, nearly all in halides, and a like calculation of neutral oxygen vacancies was 0.8 eV off; those tests had no larger supercell and no 4d or 5d guest."}, "notes": ["Charges from +3 to −3 were calculated, in a supercell of 64 atoms whose images lie 9.6 Å apart. There, at one mean-value k-point, away from Γ, VASP relaxed 31 defect structures with PBEsol, and then, with r²SCAN, the best at each charge that the defect held. A relaxation stops, often at its first step in the second functional, once it is predicted to gain under 4 meV more in the first or 8 meV in the second, and that gain is counted. One that runs out of steps may have up to 50 meV left. The size correction (after Kumagai and Oba) uses a static permittivity of 7.7 to 9.1 by axis.", "N₂ is taken as no richer than at 1000 K and 1 bar, and all else is at 0 K.", "The remaining notes are on the crystal's structure and ground state.", "The gap in r²SCAN is typically 20 to 30% too narrow, by our tests."], "caution": "Some of these results are doubtful; see the notes after them.", "values": {"host_band_gap_eV": 5.6, "stable_charges": [3, 2, 1, 0, -1, -2, -3], "transition_levels": [{"charges": "+3/+2", "above_valence_band_eV": 0.32, "below_conduction_band_eV": 5.28}, {"charges": "+2/+1", "above_valence_band_eV": 1.1, "below_conduction_band_eV": 4.5}, {"charges": "+1/0", "above_valence_band_eV": 2.96, "below_conduction_band_eV": 2.64}, {"charges": "0/-1", "above_valence_band_eV": 3.68, "below_conduction_band_eV": 1.92}, {"charges": "-1/-2", "above_valence_band_eV": 4.43, "below_conduction_band_eV": 1.17}, {"charges": "-2/-3", "above_valence_band_eV": 5.56, "below_conduction_band_eV": 0.04}], "formation_energy_with_fermi_level_at_valence_band_top_eV": {"+3": 0.3, "+2": 0.62, "+1": 1.73, "0": 4.68, "-1": 8.37, "-2": 12.79, "-3": 18.36}, "formation_energy_with_fermi_level_in_mid_gap_eV": 4.53, "growth_for_these_energies": {"favours_the_defect": "most", "chemical_potentials_from_elements_at_0_K_eV": {"Ru": 0.0, "Al": -2.23}, "in_equilibrium_with": ["N₂ gas at 1000 K and 1 bar", "elemental Ru"]}, "unpaired_electrons": {"+3": 2, "+2": 1, "+1": 0, "0": 1, "-1": 2, "-2": 3, "-3": 2}, "capture_of_a_carrier": {"charge_before": 0, "captures": "hole", "zero_phonon_line_eV": 2.96, "relaxation_energy_eV": 0.72, "mean_phonon_energy_meV": 79, "huang_rhys_factor": 9.1, "classical_barrier_to_nonradiative_capture_eV": 1.74, "emission_peak_if_radiative_eV": 2.24, "emission_width_at_300_K_eV": 0.59}}, "structure": {"cell": {"a": 3.107, "c": 4.979}, "sites": [["Al", "2b", "1/3", "2/3", 0], ["N", "2b", "1/3", "2/3", 0.3816]], "relaxed_in": "r²SCAN", "starting_structure": "a measured one from the Crystallography Open Database"}, "ground_state": {"method": "r²SCAN", "program": "our DFT code", "energy_above_hull_meV_per_atom": 0, "magnetic_order": "none"}, "notes_on_the_results": {"notes": ["Aligned by the mean electrostatic potential, HSE06's valence-band top lies 0.67 eV below r²SCAN's, and its conduction-band bottom 0.02 eV above r²SCAN's, whose gap is 4.91 eV with the supercell's settings. Unless it is said below, a deep level stays put while those edges move, so its depth changes by that edge's shift.", "With r²SCAN, VASP also relaxed the states that are stable or nearly so in a larger supercell, of 156 atoms whose images lie 12.3 Å apart, and corrected them likewise. That changed their energies by −0.14 eV at +3, −0.05 eV at +2, 0.00 eV at +1, +0.02 eV at 0, −0.02 eV at −1, −0.01 eV at −2 and +0.10 eV at −3. The results include those changes, while the structures, the relaxation that follows a capture and any other state's energy are the first cell's. Counting from the valence-band top, the first cell alone gave (+3/+2) at 0.23 eV; (+2/+1) at 1.06 eV; (+1/0) at 2.94 eV; (0/−1) at 3.72 eV; (−1/−2) at 4.41 eV; (−2/−3) at 5.46 eV. A still larger cell might move (−2/−3) by up to as much again, either way.", "At a charge of −1, with two unpaired electrons and 83% of the atoms' spin on one Ru, it has 4 N at 2.12 to 2.16 Å, where Al had 4 N at 1.89 Å. At a charge of −2, with three unpaired electrons and 86% of the atoms' spin on one Ru, it has 4 N at 2.14 to 2.23 Å, where Al had 4 N at 1.89 Å, and lies 0.3 Å off the site. At a charge of 0, with one unpaired electron and 81% of the atoms' spin on one Ru, it has 4 N at 2.03 to 2.13 Å, where Al had 4 N at 1.89 Å. At a charge of +1, it has 4 N at 1.95 to 2.06 Å, where Al had 4 N at 1.89 Å. At a charge of −3, with two unpaired electrons and 85% of the atoms' spin on one Ru, it has 4 N at 2.06 to 2.34 Å, where Al had 4 N at 1.89 Å, and lies 0.6 Å off the site, and one N atom has moved 0.7 Å away from the defect's site.", "At a charge of 0 the defect can capture a hole from the valence-band top, which frees 2.96 eV. The atoms then move, by 1.3 amu^½ Å in mass-weighted distance, and give 0.72 eV to phonons, so the emission peaks at 2.24 eV. Of that relaxation, 0.22 eV is the correction for the cell's size, mostly for the ions' polarisation beyond it. The motion and its forces are only those within the cell. By the forces that set off that motion, the phonons' mean energy is 79 meV, and so the Huang–Rhys factor is 9.1. That makes the band 0.56 eV wide at half its height in the cold, and 0.59 eV at 300 K. The two states' parabolas cross 1.7 eV up, which is the classical barrier to capture without light. Any error in HSE06's gap passes into these energies. Stiff modes rule the phonons' mean energy, so the Huang–Rhys factor is a lower bound. This isn't the light of a transition within Ru's own d or f shells, which wasn't calculated. In our tests in GaN, this method's emission peaks were 0.15 to 0.9 eV too low.", "Where Ru has a partly filled d or f shell, its levels are less sure, since r²SCAN misplaces such a shell. That near the conduction-band bottom, and at so high a charge, (−2/−3) may not lie in the gap at all, given the error of the correction for the cell's size.", "The size correction reaches 2.7 eV in the first supercell, so the energy at a charge of +3 and −3 is less sure. The level (+3/+2) lies inside r²SCAN's own valence band, and would leave the gap if it moved with that edge to HSE06's. Its structure at a charge of +3 and +2 isn't described here, and may differ by bonds that are broken or made. Each charge's spin was chosen at a k-point that splits degenerate levels, and in PBEsol unless another came close there, so a higher one may be the true one. Only the nearest neighbours are listed, so longer bonds may be left out. HSE06 often makes so wide a gap too narrow, by a few tenths of an eV or, in the widest, by over 2 eV, so levels may lie further from one edge or both than is given, and one just inside the true gap may be missed. The edges' error also passes into the formation energies of charged states, and of those with a shallow or localised carrier.", "The functionals r²SCAN and HSE06 agree that this defect can turn positive (a donor level) or negative (an acceptor level), but not on its charges: in r²SCAN it is stable at a charge of +3, +2, +1, 0, −1, −2 and −3; in HSE06 at +2, +1, 0, −1 and −2. A level counts here however deep it is, and needn't dope the crystal. Of the levels that can be compared, (+2/+1) differs most: r²SCAN and HSE06 put it 20% and 14% of the way up their gaps, and differ by 6% of the gap. These results aren't independent: the hybrid starts from r²SCAN's structures and spins and tries no other charge, and r²SCAN takes HSE06's band edges. The defect wasn't calculated in DD-RSH-CAM.", "Across a series of dopants on Al's site in this crystal, r²SCAN, HSE06 and DD-RSH-CAM mostly agree on the trend of the levels that all three give as values. Among 11 dopants, 52 pairs of those levels have the same charges and lie at least 5% of the gap apart in some functional, and all three put 49 of these pairs in the same order. That leaves out any level that one of them doesn't settle, on which they may agree less. On whether a dopant can turn positive, negative, both or neither anywhere in the gap, they agree for 10 of the 13 whose stable charges all three give.", "The remaining notes are on the crystal's structure and ground state.", "Only estimates put some other structures of this formula higher, so one may still be lower. They rest partly on a stored DFT result in our DFT code's r²SCAN, and partly on structures that a learned potential relaxed, and DFT didn't."]}, "run_times": {"this_property": ["Our DFT code, r²SCAN single point (4 atoms, 320 k-points): 4 s on 4 vCPUs (AMD EPYC).", "Our DFT code, HSE06 single point (4 atoms, 144 k-points): 3 s on 16 vCPUs (AMD EPYC).", "Our DFT code, r²SCAN single point with band energies (4 atoms, 600 k-points, bands at 4 k-points): 4 s on 4 vCPUs (AMD EPYC).", "Our DFT code, r²SCAN DFPT Γ-point phonons, permittivity and Born charges with their ground state (4 atoms, 320 k-points, further k-points of its own for the field's response): 8 s on 4 vCPUs (Intel Xeon).", "pydefect, finite-size charge corrections, 43 runs: 2 to 4 s each on 4 vCPUs, summing to 1.7 min.", "Its runs, timed or not, include those on the perfect crystal, and any on an element, but not those behind its hull of competing phases."]}}